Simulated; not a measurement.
{"series": "Core levels after adsorption of ammonia and the methylamines on amorphous Si₃N₄ with 4.3 NH₂ and 4.3 NH per nm²", "what_changes": "the number of methyl groups", "about": "These values are gathered from the members' own records, and the series may have further members that aren't given here. A pair of members is compared in the methods that have both. The methods disagree on it if two put it in opposite orders, each by more than any stated margin, and it's otherwise too close to tell if one is within that margin. Signs are counted likewise. A percentage is null where the mean size is within the margin. Agreement between methods doesn't show that they're right.", "quantities": [{"quantity": "N 1s binding energy from the clean face's vacuum level, in eV", "methods_and_checks": ["Plane-wave PAW DFT in VASP 6.6.1, as the difference of total energies with and without a core hole, corrected on a surface for the hole's periodic images. Each functional takes the same structure, which r²SCAN+rVV10 in our DFT code relaxed, mostly from a learned potential's proposal. Each element's binding energies are tied to one measured line, so the functionals' agreement on their size shows little, and it's their changes between members that test them. The runs have a frozen core, and on our test molecules r²SCAN's 2p shifts of Al, Si, P and S were on average 6 to 7% larger than all-electron PySCF's, by up to 0.6 eV, and some metals' were off by as large a share or more. A small shift whose initial- and final-state parts nearly cancel can be off by a larger one. A member with unlike atoms of an element gives the sort that its note names. Unless the quantity names an element, that atom can be of another element from one member to the next, as the one that binds comes first. Outside metals each face has its own zero, its vacuum level, so a change of binding energy between faces includes that of their potentials, and spectra wouldn't show it as it stands. Members can differ in their site and coverage, and their own records have the known errors."], "members": [{"member": "NH3", "note": "1s of N in NH3, bonded to 3 H, and to Si of the surface; its sort is unchecked against measurements", "r²SCAN": 404.62, "HSE06": 404.67, "PBEsol": 404.52}, {"member": "HNMe2", "note": "1s of N in HNMe2, bonded to H and 2 C, and to Si of the surface; its sort is unchecked against measurements", "r²SCAN": 404.08, "HSE06": 404.13, "PBEsol": 404.14}], "agreement": {"margin": 0.1, "all methods": {"on_each_member's_sign": {"agree": 2, "disagree": 0}, "on_each_pair's_order": {"agree": 1, "disagree": 0}}, "HSE06 against r²SCAN": {"on_each_member's_sign": {"agree": 2, "disagree": 0}, "on_each_pair's_order": {"agree": 1, "disagree": 0}, "mean_difference": 0.05, "mean_absolute_difference_as_percent_of_the_mean_size": 0.0, "mean_absolute_difference_in_changes_between_members_as_percent_of_their_mean_size": 0.0}, "PBEsol against r²SCAN": {"on_each_member's_sign": {"agree": 2, "disagree": 0}, "on_each_pair's_order": {"agree": 1, "disagree": 0}, "mean_difference": -0.02, "mean_absolute_difference_as_percent_of_the_mean_size": 0.0, "mean_absolute_difference_in_changes_between_members_as_percent_of_their_mean_size": 29.6}}}, {"quantity": "shift of the named atom's line from the free molecule's, in eV", "methods_and_checks": ["Plane-wave PAW DFT in VASP 6.6.1, as the difference of total energies with and without a core hole, corrected on a surface for the hole's periodic images. Each functional takes the same structure, which r²SCAN+rVV10 in our DFT code relaxed, mostly from a learned potential's proposal. Each element's binding energies are tied to one measured line, so the functionals' agreement on their size shows little, and it's their changes between members that test them. The runs have a frozen core, and on our test molecules r²SCAN's 2p shifts of Al, Si, P and S were on average 6 to 7% larger than all-electron PySCF's, by up to 0.6 eV, and some metals' were off by as large a share or more. A small shift whose initial- and final-state parts nearly cancel can be off by a larger one. A member with unlike atoms of an element gives the sort that its note names. Unless the quantity names an element, that atom can be of another element from one member to the next, as the one that binds comes first. Outside metals each face has its own zero, its vacuum level, so a change of binding energy between faces includes that of their potentials, and spectra wouldn't show it as it stands. Members can differ in their site and coverage, and their own records have the known errors."], "members": [{"member": "NH3", "note": "1s of N in NH3, bonded to 3 H, and to Si of the surface; counted from free NH3's N bonded to 3 H; its sort is unchecked against measurements", "r²SCAN": -0.9, "HSE06": -0.85, "PBEsol": -1.0}, {"member": "HNMe2", "note": "1s of N in HNMe2, bonded to H and 2 C, and to Si of the surface; counted from free HNMe2's N bonded to H and 2 C; its sort is unchecked against measurements", "r²SCAN": -0.78, "HSE06": -0.75, "PBEsol": -0.83}], "agreement": {"margin": 0.1, "all methods": {"on_each_member's_sign": {"agree": 2, "disagree": 0}, "on_each_pair's_order": {"agree": 0, "disagree": 0, "too_close_to_tell": 1}}, "HSE06 against r²SCAN": {"on_each_member's_sign": {"agree": 2, "disagree": 0}, "on_each_pair's_order": {"agree": 0, "disagree": 0, "too_close_to_tell": 1}, "mean_difference": 0.04, "mean_absolute_difference_as_percent_of_the_mean_size": 4.8, "mean_absolute_difference_in_changes_between_members_as_percent_of_their_mean_size": 16.7}, "PBEsol against r²SCAN": {"on_each_member's_sign": {"agree": 2, "disagree": 0}, "on_each_pair's_order": {"agree": 1, "disagree": 0}, "mean_difference": -0.075, "mean_absolute_difference_as_percent_of_the_mean_size": 8.9, "mean_absolute_difference_in_changes_between_members_as_percent_of_their_mean_size": 41.7}}}, {"quantity": "shift from the substrate's own line, of a surface atom that the species has changed, in eV", "methods_and_checks": ["Plane-wave PAW DFT in VASP 6.6.1, as the difference of total energies with and without a core hole, corrected on a surface for the hole's periodic images. Each functional takes the same structure, which r²SCAN+rVV10 in our DFT code relaxed, mostly from a learned potential's proposal. Each element's binding energies are tied to one measured line, so the functionals' agreement on their size shows little, and it's their changes between members that test them. The runs have a frozen core, and on our test molecules r²SCAN's 2p shifts of Al, Si, P and S were on average 6 to 7% larger than all-electron PySCF's, by up to 0.6 eV, and some metals' were off by as large a share or more. A small shift whose initial- and final-state parts nearly cancel can be off by a larger one. A member with unlike atoms of an element gives the sort that its note names. Unless the quantity names an element, that atom can be of another element from one member to the next, as the one that binds comes first. Outside metals each face has its own zero, its vacuum level, so a change of binding energy between faces includes that of their potentials, and spectra wouldn't show it as it stands. Members can differ in their site and coverage, and their own records have the known errors."], "members": [{"member": "NH3", "note": "2p3/2 of surface Si bonded to 4 N, and to N of the species; its sort is unchecked against measurements", "r²SCAN": 0.27, "HSE06": 0.28, "PBEsol": 0.27}, {"member": "HNMe2", "note": "2p3/2 of surface Si bonded to 4 N, and to N of the species; its sort is unchecked against measurements", "r²SCAN": 0.17, "HSE06": 0.19, "PBEsol": 0.17}], "agreement": {"margin": 0.1, "all methods": {"on_each_member's_sign": {"agree": 2, "disagree": 0}, "on_each_pair's_order": {"agree": 0, "disagree": 0, "too_close_to_tell": 1}}, "HSE06 against r²SCAN": {"on_each_member's_sign": {"agree": 2, "disagree": 0}, "on_each_pair's_order": {"agree": 0, "disagree": 0, "too_close_to_tell": 1}, "mean_difference": 0.015, "mean_absolute_difference_as_percent_of_the_mean_size": 6.8, "mean_absolute_difference_in_changes_between_members_as_percent_of_their_mean_size": null}, "PBEsol against r²SCAN": {"on_each_member's_sign": {"agree": 2, "disagree": 0}, "on_each_pair's_order": {"agree": 0, "disagree": 0, "too_close_to_tell": 1}, "mean_difference": 0.0, "mean_absolute_difference_as_percent_of_the_mean_size": 0.0, "mean_absolute_difference_in_changes_between_members_as_percent_of_their_mean_size": null}}}]}